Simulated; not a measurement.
{"formula": "C10H6N2S3", "space_group": "P2_1", "property": "refractive index and optical absorption", "method": {"name": "r²SCAN+rVV10 by independent particles, moved to HSE06's gap, without excitons, local fields, phonons or spin–orbit coupling", "program": "dft", "known_error": "In our tests on three crystals of molecules or rare-gas atoms the refractive index was 6 to 9% too high, partly because their relaxed cells are denser than the measured ones."}, "notes": ["Local fields, which are strong in a molecule or a molecular ion, would lower the index most along its bonds, and can halve the birefringence.", "The onsets rest on HSE06's gap, which is too narrow in such crystals, and leave out excitons, which lower a real edge and so take back much of that error, or reverse it. In our two tests, that gap lay 0.3 and 0.4 eV above the measured edge of absorption.", "Coordinates of k are in the reciprocal axes of the conventional cell.", "The remaining notes are on the crystal's structure and ground state.", "In a crystal of molecules, the gap in r²SCAN+rVV10 was typically 35 to 45% narrower than by G₀W₀ in our tests."], "values": {"refractive_index_at_long_wavelengths": 2.06, "electronic_permittivity": 4.24, "refractive_index_at_589_nm": 2.22, "refractive_index_at_589_nm_by_polarisation": {"nearly perpendicular to the bc plane": 1.76, "at 3° from c": 2.19, "along b": 2.61}, "birefringence_at_long_wavelengths": 0.646, "birefringence_at_589_nm": 0.851, "abbe_number": 6.6, "onset_of_direct_absorption_at_1_per_μm_eV": 3.13, "onset_above_band_gap_eV": 0.51, "onset_of_direct_absorption_at_10_per_μm_eV": 3.13, "direct_absorption_at_589_nm_per_μm": 0, "efficiency_of_an_ideal_solar_cell_0.5_μm_thick_by_direct_absorption_percent": 2.6}, "structure": {"cell": {"a": 3.75, "b": 10.599, "c": 12.545, "beta": 98.39}, "sites": [["C", "2a", 0.0092, 0, 0.4769], ["C", "2a", 0.0634, 0.1034, 0.3212], ["C", "2a", 0.0916, 0.8843, 0.4355], ["C", "2a", 0.1284, 0.7346, 0.1756], ["C", "2a", 0.1445, 0.9928, 0.2706], ["C", "2a", 0.1592, 0.8812, 0.3292], ["C", "2a", 0.2273, 0.6114, 0.1637], ["C", "2a", 0.3938, 0.3777, 0.135], ["C", "2a", 0.4042, 0.6651, 0.3382], ["C", "2a", 0.4036, 0.568, 0.2656], ["H", "2a", 0.0244, 0.2981, 0.8804], ["H", "2a", 0.0926, 0.7991, 0.4839], ["H", "2a", 0.0526, 0.5054, 0.4412], ["H", "2a", 0.0552, 0.1916, 0.277], ["H", "2a", 0.2037, 0.9958, 0.1887], ["H", "2a", 0.5139, 0.6728, 0.4222], ["N", "2a", 0.0049, 0.6089, 0.5774], ["N", "2a", 0.2364, 0.7659, 0.2821], ["S", "2a", 0.1818, 0.5023, 0.0606], ["S", "2a", 0.4467, 0.2377, 0.083], ["S", "2a", 0.4482, 0.9135, 0.7305]], "relaxed_in": "r²SCAN+rVV10", "starting_structure": "a measured one from the Crystallography Open Database"}, "ground_state": {"method": "r²SCAN+rVV10", "program": "dft", "energy_above_hull_meV_per_atom": 274, "magnetic_order": "none"}, "notes_on_the_results": {"notes": ["Every transition is moved up by 0.64 eV, which makes the least direct gap 3.13 eV, as in HSE06. The band gap in HSE06 is 2.62 eV, and without phonons nothing is absorbed between the two.", "The transition across r²SCAN+rVV10's least direct gap, at a point near k = (0.03, 0, −0.14), is allowed: its Kane energy 2|p|²/m is 1.29 eV, as a mean over polarisations. That is summed over the 2 transitions within about 0.03 eV of the lowest.", "The polarisations' onsets lie close together: their spread, from where one reaches 1 per μm to where all do, is 0.02 eV.", "Up to 10 eV, the mean ε₂, smoothed by 0.1 eV, has peaks of 7.9 at 3.3 eV, 5.6 at 5.8 eV, 2.5 at 7.4 eV and 2.5 at 8.9 eV.", "Sunlight (AM1.5G) offers 4.8 mA/cm² above the band gap of 2.62 eV, of which a film 500 nm thick on a mirror, with no reflection at its front, absorbs 1.3 by direct transitions. With only the radiative loss of a perfect absorber with that gap, a film's efficiency would be 2.6%. With so indirect a gap a real film also absorbs with a phonon's help, as silicon does, and could be far more efficient.", "The remaining notes are on the crystal's structure and ground state.", "Its volume ends 5% smaller than in the measured structure from which it began. The calculation leaves out thermal and zero-point expansion."]}, "run_times": {"this_property": ["HSE06 single point with band energies (42 atoms, 24 k-points, bands at 5 k-points): 28 s on 32 vCPUs (AMD EPYC).", "r²SCAN+rVV10 single point with independent-particle optics (42 atoms, 40 k-points, 20-point k-mesh for the optics, 186 bands, k·p interpolation between the k-points): 52 s on 16 vCPUs (Intel Xeon).", "r²SCAN+rVV10 single point with independent-particle optics (42 atoms, 40 k-points, 1 k-point for the optics, 57 empty bands): 32 s on 16 vCPUs (AMD EPYC).", "Together these used 37 vCPU-minutes."]}}